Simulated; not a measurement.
{"formula": "Sc4Se3S", "space_group": "Cmmm", "property": "surface energy and work function", "of": {"face": "(0 1 0)", "terminations": ["Sc, with 2 Se at 0.17 Å beneath it as cut", "Sc2SeS, with Sc at 2.54 Å beneath it as cut"]}, "method": {"name": "r²SCAN on a slab", "program": "dft", "known_error": "In our r²SCAN tests, work functions were 0.2 eV too low on average and up to 0.7 (37 faces of 16 crystals), and five elements' mean surface energies within 21% of measurement; compounds' are untested."}, "notes": ["The surface stress is rough: in our test on one face of a metal, it went from 0.8 to 1.9 N/m with the mesh and the thickness.", "The slab's two sides differ, so its energy and stress are their means, and any pair of numbers is in the order of the terminations.", "The slab is bare and stoichiometric. A learned potential (PET-OMat) chose its cut and starting positions, from which r²SCAN relaxed it, with its middle held. A reconstruction may have been missed, and no other thickness was tried."], "structure": {"cell": {"a": 7.668, "b": 10.813, "c": 3.807}, "sites": [["Sc", "4g", 0.2251, 0, 0], ["Sc", "4j", 0, 0.2347, 0.5], ["Se", "2c", 0.5, 0, 0.5], ["Se", "4e", 0.25, 0.25, 0], ["S", "2d", 0, 0, 0.5]], "relaxed_in": "r²SCAN", "starting_structure": "a calculated one from the Alexandria database", "slab": {"atoms": 24, "thickness_A": 16.2, "surface_cell": {"a": 3.81, "b": 7.67, "gamma": 90.0}}}, "values": {"mean_surface_energy_J_per_m2": 0.54, "work_function_eV": [2.97, 2.78], "mean_tensile_surface_stress_averaged_over_directions_N_per_m": 2.1, "outer_atoms_move_out_from_slab_middle_A": [{"Sc": -0.41}, {"Sc": -0.18, "Se": 0.12, "S": 0.17}]}, "ground_state": {"method": "r²SCAN", "program": "dft", "energy_above_hull_meV_per_atom": 36, "magnetic_order": "none"}, "notes_on_the_results": {"notes": ["The cut breaks 13.7 Sc–Sc (3.61 Å), 10.3 Sc–Se (2.71 to 2.87 Å) and 3.4 Sc–S (2.54 Å) bonds per nm², for the two new faces together."]}, "run_times": {"this_property": ["The learned potential PET-OMat, first guess at the structure, which DFT may not use (8 atoms): 9 s on 4 vCPUs (AMD EPYC).", "The learned potential PET-OMat, screening and relaxations of candidate slabs, 3 runs (at most 112 atoms): from 24 s (1 face) to 3.1 min (13 faces) on 16 vCPUs, summing to 4.1 min.", "r²SCAN relaxation in a fixed cell (24 atoms, 50 k-points, cell with vacuum, 4 steps): 2.6 min on 4 vCPUs (Intel Xeon Platinum 8375C).", "r²SCAN single point (24 atoms, 120 k-points, cell with vacuum): 4 s on one H100 GPU.", "r²SCAN single point, 2 runs (8 atoms): 43 s (1,536 k-points) and 74 s (1,440 k-points) on 4 vCPUs.", "r²SCAN relaxation in a fixed cell, 2 runs (cell with vacuum): 83 s (32 atoms, 25 k-points, 4 steps) and 2.1 min (48 atoms, 30 k-points, 6 steps) on 16 vCPUs (AMD EPYC).", "r²SCAN single point, 3 runs: from 34 s (32 atoms, 64 k-points, cell with vacuum) to 1.8 min (48 atoms, 72 k-points, cell with vacuum) on 16 vCPUs (AMD EPYC), summing to 3.0 min.", "Together these used 3.1 vCPU-hours and 4 s of an H100.", "These runs were for 3 cuts of its faces together."]}}